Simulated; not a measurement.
{"formula": "C19H16O", "space_group": "Cc", "property": "relaxed structure and formation energy", "method": {"name": "r²SCAN+rVV10", "program": "dft", "known_error": "On molecular and organic crystals with hydrogen in our tests, none with a Hubbard U, it put 14 formation energies 0.1 eV per atom below their measured enthalpies, and made volumes 5% too small, on average. Its competing phases and elements may have used any of our builds. Put on one zero, their energies agreed within 0.13 meV per atom in nine of ten, but about one magnetic run in fifty ended in another state."}, "notes": ["The hull is built from a list of measured and predicted phases of these elements, in the same method. Most of those were relaxed by a learned potential and then loosely by DFT, which in a few left the potential's cell as it was.", "The formation energy leaves out zero-point energy, which matters with so much hydrogen.", "The cohesive energy is relative to free atoms, and not to free molecules.", "An organic compound can lie far above the hull and still keep, since its bonds change only over high barriers.", "The groups are judged by their atoms' distances, and leave out bonds to metals.", "A label such as C1 counts that element's sites, in the structure's order.", "The formation energy is relative to graphite, H₂ molecules and O₂ molecules.", "Our list of phases has no other structure of this formula, so none was compared.", "In a crystal of molecules, the gap in r²SCAN+rVV10 was typically 35 to 45% narrower than by G₀W₀ in our tests."], "structure": {"cell": {"a": 26.616, "b": 7.493, "c": 6.959, "beta": 103.32}, "sites": [["C", "4a", 0, 0.0735, 0], ["C", "4a", 0.0125, 0.2657, 0.5202], ["C", "4a", 0.0676, 0.2517, 0.5027], ["C", "4a", 0.0831, 0.3379, 0.3481], ["C", "4a", 0.1045, 0.1585, 0.6418], ["C", "4a", 0.1343, 0.3325, 0.3326], ["C", "4a", 0.1555, 0.1516, 0.6256], ["C", "4a", 0.1707, 0.239, 0.4717], ["C", "4a", 0.2454, 0.2029, 0.0815], ["C", "4a", 0.2588, 0.3467, 0.9766], ["C", "4a", 0.2826, 0.0757, 0.1611], ["C", "4a", 0.309, 0.3663, 0.9549], ["C", "4a", 0.3326, 0.0931, 0.1368], ["C", "4a", 0.3471, 0.2403, 0.0364], ["C", "4a", 0.4009, 0.2534, 0.0254], ["C", "4a", 0.4102, 0.4057, 0.5013], ["C", "4a", 0.4278, 0.4035, 0.0096], ["C", "4a", 0.4589, 0.2999, 0.5018], ["C", "4a", 0.4825, 0.4037, 0.0077], ["H", "4a", 0.011, 0.3279, 0.662], ["H", "4a", 0.039, 0.1131, -0.0006], ["H", "4a", 0.0545, 0.409, 0.2383], ["H", "4a", 0.0935, 0.0902, 0.7636], ["H", "4a", 0.1453, 0.4021, 0.2116], ["H", "4a", 0.1835, 0.0792, 0.7355], ["H", "4a", 0.2107, 0.2338, 0.4612], ["H", "4a", 0.2061, 0.1883, 0.0969], ["H", "4a", 0.2296, 0.4432, 0.9096], ["H", "4a", 0.2726, -0.038, 0.2412], ["H", "4a", 0.318, 0.4775, 0.8696], ["H", "4a", 0.3617, -0.0059, 0.1982], ["H", "4a", 0.3816, 0.3718, 0.3668], ["H", "4a", 0.3936, 0.3672, 0.6252], ["H", "4a", 0.4217, 0.1272, 0.0424], ["H", "4a", 0.4916, 0.1408, 0.9099], ["O", "4a", 0.4619, 0.1368, 0.5042]], "relaxed_in": "r²SCAN+rVV10", "before_relaxation": {"source": "a measured one from the Crystallography Open Database", "space_group": "Cc", "cell": {"a": 27.151, "b": 7.578, "c": 7.242, "beta": 101.69}, "sites": [["C", "4a", 0, 0.0727, 0], ["C", "4a", 0.0113, 0.2591, 0.5031], ["C", "4a", 0.0655, 0.2549, 0.4921], ["C", "4a", 0.082, 0.3535, 0.3592], ["C", "4a", 0.1019, 0.1541, 0.6109], ["C", "4a", 0.1325, 0.3517, 0.3416], ["C", "4a", 0.1499, 0.1533, 0.5981], ["C", "4a", 0.1657, 0.254, 0.4601], ["C", "4a", 0.2466, 0.2353, 0.0515], ["C", "4a", 0.2603, 0.3445, 0.929], ["C", "4a", 0.282, 0.126, 0.1581], ["C", "4a", 0.3119, 0.3508, 0.9092], ["C", "4a", 0.3312, 0.1324, 0.1424], ["C", "4a", 0.3467, 0.2471, 0.0178], ["C", "4a", 0.4009, 0.2482, 0.0064], ["C", "4a", 0.4125, 0.4148, 0.4986], ["C", "4a", 0.4286, 0.4019, 0.0007], ["C", "4a", 0.4558, 0.3074, 0.4982], ["C", "4a", 0.4829, 0.3996, 0.0007], ["H", "4a", 0.009, 0.3215, 0.618], ["H", "4a", 0.0328, 0.1078, 0.0005], ["H", "4a", 0.0592, 0.4239, 0.2782], ["H", "4a", 0.092, 0.0846, 0.7028], ["H", "4a", 0.1428, 0.418, 0.2482], ["H", "4a", 0.173, 0.0856, 0.6811], ["H", "4a", 0.1993, 0.2531, 0.4504], ["H", "4a", 0.2133, 0.2321, 0.0659], ["H", "4a", 0.2366, 0.4174, 0.8554], ["H", "4a", 0.2722, 0.0468, 0.2419], ["H", "4a", 0.3214, 0.4264, 0.8214], ["H", "4a", 0.3545, 0.0586, 0.2166], ["H", "4a", 0.3868, 0.3915, 0.3871], ["H", "4a", 0.3986, 0.3895, 0.6091], ["H", "4a", 0.4171, 0.1405, 0.0029], ["H", "4a", 0.4942, 0.1688, 0.8989], ["O", "4a", 0.457, 0.1474, 0.4981]]}}, "values": {"formation_energy_eV_per_atom": -0.04, "energy_above_hull_meV_per_atom": 174, "cohesive_energy_eV_per_atom": 5.23, "band_gap_eV": 2.39, "gap_is_direct": true, "least_direct_gap_eV": 2.39, "density_g_per_cm3": 1.28, "volume_Å3_per_atom": 9.38, "magnetic_order": "none", "covalent_groups_of_non_metals_per_formula_unit": {"C19H16O": 1}, "dimensions_of_bonding": 0, "is_polar": true, "nearest_neighbours_Å": {"C–H": 1.08, "C–O": 1.22, "C–C": 1.35}, "neighbours": {"C1, C4, C5, C6, C7, C8, C9, C10, C11, C12, C13 and C15": "1 H at 1.08 to 1.09 Å and 2 C at 1.35 to 1.45 Å (C–C–C 110 to 127°)", "C2 and C16": "2 H at 1.09 to 1.10 Å (104 to 107° apart) and 2 C at 1.49 to 1.52 Å (C–C–C 104 to 117°)", "C3, C14, C17 and C19": "3 C at 1.35 to 1.50 Å", "C18": "1 O at 1.22 Å and 2 C at 1.45 and 1.52 Å", "H1, H2, H3, H4, H5, H6, H7, H8, H9, H10, H11, H12, H13, H14, H15 and H16": "1 C at 1.08 to 1.10 Å", "O": "1 C at 1.22 Å"}, "lowest_mixture_of_other_formulas": [{"formula": "CH4", "space_group": "I-43m", "share_of_atoms": 0.486, "formation_energy_eV_per_atom": -0.258, "structure_is_from": "the Materials Project"}, {"formula": "C", "share_of_atoms": 0.431}, {"formula": "H2O", "space_group": "R-3", "share_of_atoms": 0.083, "formation_energy_eV_per_atom": -1.067, "structure_is_from": "the Materials Project"}], "energy_above_that_mixture_meV_per_atom": 174}, "measured": ["Measured at an unlisted temperature: a = 27.151 Å, b = 7.578 Å, c = 7.242 Å and β = 101.69° (Park et al., Chemical communications (Cambridge, England), 2008; COD 7103125). The relaxed volume is 7.4% smaller. In the measured cell, the relaxed fractional coordinates put the farthest atom 0.65 Å from its measured place."], "notes_on_the_results": {"notes": ["DFT reaches this structure both by itself and after a learned potential has taken the relaxation's first steps. No distortion of lower symmetry was looked for, except any that an order of spins or orbitals brings, so the crystal may be unstable against one.", "Its volume ends 7% smaller than in the measured structure from which it began. The calculation leaves out thermal and zero-point expansion.", "The strongest bonds, judged by their lengths, form separate C₁₉H₁₆O groups, and the shortest contact between those is H–H at 2.29 Å. Between atoms other than H it is C–O at 3.08 Å.", "No moments survive from a start with parallel spins.", "The band gap is direct, at the zone-boundary point k = (0.5, 0.5, 0). Here k is in the reciprocal axes of the conventional cell."]}, "run_times": {"relaxation_and_ground_state": ["The learned potential PET-MAD, first guess at the structure, which DFT may not use (72 atoms): 46 s on 4 vCPUs (Intel Xeon).", "r²SCAN+rVV10 single point, 2 runs (72 atoms, 15 k-points, spin-polarised): 21 to 30 s each on 16 vCPUs.", "r²SCAN+rVV10 relaxation, 4 runs (72 atoms): from 14 s (15 k-points, 2 steps) to 39 s (15 k-points, 12 steps) on 16 vCPUs (AMD EPYC), summing to 2.0 min.", "r²SCAN+rVV10 single point with band energies, 3 runs (72 atoms, 15 k-points): from 15 s (bands at 20 k-points) to 28 s (bands at 61 k-points) on 16 vCPUs (AMD EPYC), summing to 63 s.", "Together these used 66 vCPU-minutes."]}}